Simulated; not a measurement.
{"formula": "NiFeTa4O12", "space_group": "Cmmm", "property": "phonon spectrum", "method": {"name": "harmonic phonons by finite displacements in r²SCAN+U", "program": "The DFT code for the forces and phonopy 4.13 for the dynamical matrices, with our own scripts for the force constants, their interpolation and the sums", "known_error": "In our tests of r²SCAN on magnetic insulators, mostly with a U, the highest optical frequency at Γ, without any longitudinal shift, was typically 1% from the measured one and at worst 35% (17 crystals), and the entropy, which lacks the spins' part, up to 22% too low (4). Those tests had phonopy's usual interpolation, and not this one, which hasn't been tested against measurement. It's least sure for the softest sound waves, which it can make too stiff or too soft, and so for the displacements, above all in layers, chains or molecules."}, "notes": ["The force constants are from frozen waves at 8 distinct wavevectors, on a superlattice that is at least 9 Å across.", "Its magnetic state has less symmetry than its space group, as has any distortion that comes with it, which can split modes, and where it makes two kinds of one named point, the softer is listed.", "The LO–TO splitting is from Born charges and ε∞ found by perturbation theory with PBEsol+U, on the crystal as relaxed in PBEsol+U, with a U of 3.5 eV on Fe and 6.2 eV on Ni, so the longitudinal modes and the highest frequency are less sure than the rest.", "On a superlattice under 10 Å across the displacements may be off by 5% or more, since it has few of the long waves on which they rest.", "The sums over the modes are given whether or not the crystal survives to each temperature, and leave out anharmonicity, thermal expansion and the spins' part.", "An instability between the calculated wavevectors could be missed, as could a weak one to a uniform strain.", "The Debye temperature is that of a Debye spectrum with the same mean frequency, and can lie far from the usual one, which rests on the sound waves.", "Wavevectors q are in the reciprocal axes of the conventional cell.", "The values leave out spin–orbit coupling.", "The remaining notes are on the crystal's structure and ground state.", "In our tests on oxides, the gap in r²SCAN with a U missed measured ones by 0.5 eV on average, and was about as often too wide as too narrow.", "r²SCAN+U can choose the wrong magnetic order, or give one to a crystal that really has none."], "structure": {"cell": {"a": 6.704, "b": 6.733, "c": 9.158}, "sites": [["Ni", "2a", 0, 0, 0], ["Fe", "2c", 0.5, 0, 0.5], ["Ta", "4k", 0, 0, 0.3296], ["Ta", "4l", 0, 0.5, 0.1676], ["O", "4h", 0.189, 0, 0.5], ["O", "4i", 0, 0.3107, 0], ["O", "8n", 0, 0.2935, 0.32], ["O", "8o", 0.2033, 0, 0.1745]], "relaxed_in": "r²SCAN+U (U = 2.4 eV on Ni and 2.5 eV on Fe)", "starting_structure": "a guess, made by putting other elements into another crystal's structure, and relaxing or resizing it with learned potentials"}, "values": {"has_imaginary_modes": false, "highest_frequency_cm-1": 888, "optical_frequencies_at_gamma_cm-1": [25, 37, 120, 130, 131, 133, 167, 183, 190, 194, 197, 206, 209, 211, 224, 229, 237, 238, 243, 244, 246, 246, 279, 308, 308, 319, 402, 404, 413, 415, 426, 430, 433, 439, 454, 467, 494, 505, 523, 542, 572, 573, 574, 578, 626, 638, 673, 680, 691, 865, 888], "frequencies_at_zone_boundary_cm-1": {"q = (1, 0, 0)": [22, 33, 58, 66, 88, 90, 116, 120, 130, 151, 189, 201, 206, 213, 227, 230, 230, 240, 247, 248, 276, 279, 284, 294, 306, 315, 319, 323, 328, 334, 355, 362, 392, 406, 435, 443, 449, 450, 454, 462, 496, 506, 511, 522, 568, 571, 573, 578, 670, 672, 817, 822, 835, 841], "q = (0, 0, 1/2)": [31, 34, 51, 54, 97, 110, 111, 115, 151, 152, 163, 168, 180, 183, 191, 217, 220, 222, 230, 233, 239, 256, 257, 266, 279, 281, 306, 306, 405, 413, 417, 420, 423, 433, 438, 444, 450, 462, 488, 499, 518, 523, 559, 562, 586, 589, 631, 632, 673, 680, 684, 703, 879, 882], "q = (1, 0, 1/2)": [33, 38, 59, 72, 111, 111, 120, 122, 140, 162, 184, 185, 191, 192, 206, 208, 243, 244, 250, 253, 256, 267, 301, 304, 306, 317, 325, 326, 330, 346, 386, 392, 403, 416, 417, 420, 425, 430, 479, 489, 496, 498, 504, 507, 555, 559, 586, 590, 671, 672, 825, 825, 828, 835], "q = (1/2, 1/2, 0)": [44, 52, 109, 111, 117, 124, 124, 125, 131, 132, 158, 162, 191, 194, 221, 224, 231, 244, 253, 257, 258, 262, 264, 266, 300, 301, 317, 320, 366, 368, 381, 382, 407, 407, 408, 409, 455, 460, 468, 470, 519, 526, 557, 571, 598, 604, 621, 622, 651, 654, 805, 812, 839, 849], "q = (1/2, 1/2, 1/2)": [56, 59, 100, 101, 112, 116, 126, 128, 142, 146, 181, 183, 183, 186, 218, 221, 224, 229, 229, 236, 250, 253, 275, 277, 280, 287, 332, 334, 366, 371, 388, 389, 404, 404, 415, 425, 444, 448, 491, 499, 505, 506, 561, 573, 589, 593, 626, 627, 651, 654, 817, 820, 825, 839]}, "dispersion_cm-1": {"(ζ, 0, 0)": {"ζ = 0": [0, 0, 0, 25, 37, 120, 131, 133, 134, 167, 183, 190, 194, 202, 206, 209, 224, 229, 237, 238, 243, 244, 246, 246, 279, 305, 308, 319, 343, 402, 404, 413, 415, 430, 433, 433, 439, 454, 467, 505, 523, 537, 542, 572, 573, 578, 626, 638, 673, 680, 691, 782, 865, 888], "ζ = 1/2*": [46, 47, 56, 74, 115, 116, 124, 126, 134, 168, 170, 180, 194, 197, 227, 231, 231, 234, 236, 256, 257, 272, 274, 282, 282, 295, 309, 325, 339, 361, 384, 397, 405, 413, 424, 431, 448, 453, 463, 500, 513, 521, 529, 573, 575, 575, 601, 610, 646, 681, 766, 821, 844, 865], "ζ = 1": [22, 33, 58, 66, 88, 90, 116, 120, 130, 151, 189, 201, 206, 213, 227, 230, 230, 240, 247, 248, 276, 279, 284, 294, 306, 315, 319, 323, 328, 334, 355, 362, 392, 406, 435, 443, 449, 450, 454, 462, 496, 506, 511, 522, 568, 571, 573, 578, 670, 672, 817, 822, 835, 841]}, "(0, ζ, 0)": {"ζ = 0": [0, 0, 0, 25, 37, 120, 130, 131, 133, 167, 183, 192, 194, 197, 206, 209, 211, 224, 229, 237, 241, 244, 246, 246, 279, 308, 308, 319, 357, 402, 404, 413, 415, 426, 430, 435, 439, 454, 467, 494, 523, 542, 542, 572, 574, 578, 626, 638, 673, 680, 691, 790, 865, 888], "ζ = 1/2*": [41, 50, 53, 76, 120, 120, 123, 125, 130, 155, 165, 180, 192, 203, 224, 232, 237, 243, 246, 250, 252, 255, 269, 283, 287, 295, 303, 322, 353, 361, 386, 397, 404, 414, 416, 440, 444, 448, 470, 494, 509, 515, 534, 570, 576, 581, 604, 612, 648, 676, 768, 821, 844, 869], "ζ = 1": [22, 33, 58, 66, 88, 90, 116, 120, 130, 151, 189, 201, 206, 213, 227, 230, 230, 240, 247, 248, 276, 279, 284, 294, 306, 315, 319, 323, 328, 334, 355, 362, 392, 406, 435, 443, 449, 450, 454, 462, 496, 506, 511, 522, 568, 571, 573, 578, 670, 672, 817, 822, 835, 841]}, "(0, 0, ζ)": {"ζ = 0": [0, 0, 0, 25, 37, 120, 130, 131, 133, 167, 183, 190, 194, 197, 206, 209, 211, 224, 230, 237, 238, 243, 244, 246, 246, 308, 308, 319, 402, 404, 413, 415, 426, 430, 433, 439, 454, 467, 494, 505, 514, 523, 572, 573, 574, 578, 625, 638, 672, 673, 680, 698, 872, 888], "ζ = 1/4*": [26, 27, 33, 42, 61, 116, 123, 128, 136, 163, 171, 175, 187, 197, 207, 209, 212, 219, 230, 239, 242, 247, 249, 253, 260, 307, 307, 308, 404, 408, 413, 423, 425, 427, 433, 444, 457, 459, 492, 502, 516, 523, 563, 566, 582, 585, 627, 636, 673, 678, 680, 701, 875, 886], "ζ = 1/2": [31, 34, 51, 54, 97, 110, 111, 115, 151, 152, 163, 168, 180, 183, 191, 217, 220, 222, 230, 233, 239, 256, 257, 266, 279, 281, 306, 306, 405, 413, 417, 420, 423, 433, 438, 444, 450, 462, 488, 499, 518, 523, 559, 562, 586, 589, 631, 632, 673, 680, 684, 703, 879, 882]}}, "density_of_states": {"bin_width_cm-1": 50, "percent_of_modes": [2, 5, 10, 8, 11, 12, 4, 6, 10, 6, 5, 7, 3, 3, 0, 1, 4, 2]}, "mean_frequency_cm-1": 363, "mean_frequency_by_element_cm-1": {"Ni": 203, "Fe": 199, "Ta": 167, "O": 455}, "debye_temperature_of_the_mean_frequency_K": 696, "widest_gap_cm-1": 0, "zero_point_energy_meV_per_atom": 67.5, "vibrational_free_energy_meV_per_atom": {"50 K": 67, "100 K": 66, "200 K": 56, "298 K": 39, "600 K": -47, "1000 K": -218}, "vibrational_entropy_J_per_K_mol_atoms": {"50 K": 1.6, "100 K": 5.1, "200 K": 12.9, "298 K": 19.7, "600 K": 34.6, "1000 K": 46.7}, "isochoric_heat_capacity_J_per_K_mol_atoms": {"50 K": 2.9, "100 K": 7.7, "200 K": 15.0, "298 K": 18.9, "600 K": 23.0, "1000 K": 24.2}, "isochoric_specific_heat_at_298_K_J_per_g_K": 0.331, "mean_on_site_force_constant_N_per_m": {"Ni": 159, "Fe": 146, "Ta": 448, "O": 229}, "rms_displacement_along_one_axis_at_298_K_Å": {"Ni": 0.068, "Fe": 0.072, "Ta": 0.073, "O": 0.075}, "rms_displacement_along_one_axis_at_0_K_Å": {"Ni": 0.04, "Fe": 0.042, "Ta": 0.03, "O": 0.054}, "rms_displacement_by_axis_at_298_K_Å": {"Ni": {"a": 0.071, "b": 0.071, "c": 0.063}, "Fe": {"a": 0.074, "b": 0.076, "c": 0.067}, "Ta": {"a": 0.08, "b": 0.073, "c": 0.066}, "O": {"a": 0.079, "b": 0.077, "c": 0.07}}}, "ground_state": {"method": "r²SCAN+U", "program": "dft", "energy_above_hull_meV_per_atom": 1, "magnetic_order": "antiferromagnetic", "kind_of_order_is_decided_in_this_method": false}, "notes_on_the_results": {"notes": ["For the interpolation, each force constant, apart from the dipoles' part, which is summed by Ewald's method, is shared among its pair's periodic images, with weights that fall as the seventh power of their distance, and the shares are then adjusted to meet Born and Huang's conditions of rotational invariance and zero stress. That leaves the modes at the superlattice's own wavevectors as they were calculated.", "The optical frequencies at Γ are without the shift of the longitudinal modes, which takes none above the highest.", "The zone's boundary is listed only where a wave doubles the cell. The softest mode there has 99% of its kinetic energy on Ta, and moves the atoms mostly along a. Ta moves furthest.", "The spectrum has no gap wider than 6 cm⁻¹.", "The forces are those of its calculated antiferromagnetic order at 0 K.", "The dispersion's lines are in the reciprocal axes of the conventional cell, and run from Γ up to the wave that doubles the primitive cell. A point with * is interpolated, which is least sure for the lowest branches, and can make a real mode imaginary, or an imaginary one real. At ζ = 0 the longitudinal modes have their shift for that direction. On a superlattice under 10 Å across, a low mode with * can be off by half or more, as one was in our test of HfVGe. The moments make some equivalent directions unlike. Each line is only one of those, and its indices don't say which."]}, "run_times": {"this_property": ["r²SCAN+U single point, 263 runs (spin-polarised): from 43 s (36 atoms, 64 k-points) to 7.7 min (72 atoms, 32 k-points) on 16 vCPUs, summing to 11 h.", "PBEsol+U single point, 2 runs (36 atoms, 24 k-points, spin-polarised): 37 to 58 s each on 4 vCPUs (AMD EPYC).", "PBEsol+U single point (36 atoms, 90 k-points, spin-polarised): 35 s on 16 vCPUs (AMD EPYC).", "PBEsol+U search for the lowest filling of the orbitals (36 atoms, 6 k-points, spin-polarised, light settings): 1.8 min on 4 vCPUs (AMD EPYC).", "PBEsol+U relaxation (36 atoms, 24 k-points, spin-polarised, 5 steps): 24 s on 16 vCPUs (AMD EPYC).", "PBEsol+U single point with band energies, 2 runs (36 atoms, 90 k-points, spin-polarised): 64 s (bands at 47 k-points) and 74 s (bands at 72 k-points) on 16 vCPUs (AMD EPYC).", "PBEsol+U DFPT permittivity and Born charges with their ground state (36 atoms, 32 k-points, further k-points of its own for the field's response, spin-polarised): 4.2 min on 16 vCPUs (AMD EPYC).", "phonopy, phonon spectrum and thermal properties from given force constants (18 atoms): 14 s on 4 vCPUs (Intel Xeon).", "phonopy, phonon spectrum and thermal properties from given force constants (18 atoms): 41 s on 1 vCPU (Intel Xeon).", "phonopy, phonon density of states from given force constants (18 atoms): 13 s on 1 vCPU (Intel Xeon).", "phonopy, phonon dispersion from given force constants (18 atoms): 1 s on 1 vCPU (Intel Xeon).", "Together these used 183 vCPU-hours."]}}